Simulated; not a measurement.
{"series": "the step X–Cl + H₂O → X–OH + HCl (X is the site's own atom), at the dangling bonds in a stack of SiO₂ on strained Si₀.₇₅Ge₀.₂₅(110)", "what_changes": "the site", "about": "These values are gathered from the members' own records, and the series may have further members that aren't given here. A pair of members is compared in the methods that have both. The methods disagree on it if two put it in opposite orders, each by more than any stated margin, and it's otherwise too close to tell if one is within that margin. Signs are counted likewise. A percentage is null where the mean size is within the margin. Agreement between methods doesn't show that they're right.", "quantities": [{"quantity": "the barrier from the start, in eV", "methods_and_checks": ["Plane-wave PAW DFT, with waves that fade out about a cutoff of 510 eV and end at 561, the one k-point (¼, ¼, ¼) and 0.01 eV of Gaussian smearing. A learned potential proposed each route, and r²SCAN and HSE06 each relaxed its ends and its elastic band, unless a member's note says otherwise. The other hybrids are single points on HSE06's path, and the other functionals on r²SCAN's. Each member has its own lowest route, so the partner atoms can differ, as well as what the series changes. A route has a start and an end. Each is this route's own local minimum, with the reactants or the products side by side, and their lowest form can lie well under it. A site alone was relaxed once from the clean stack's structure, with no search for lower forms. Against 10 measured activation energies of H₂'s reaction with dangling bonds and of the H's loss, with zero-point terms, HSE06 was 0.35 eV off on average (16% of their size). That missed our marks, but beat predicting no change between like cases. The others' mean misses were: HISS 0.36 eV (17%), r²SCAN 0.39 eV (18%). At the Si and Ge of a channel, its barriers counted from H₂ in the gas were on average 0.33 eV too low (21%), and its energies to free an H atom 0.48 eV too high (18%). Some of the measured barriers count from H₂ dissolved in the oxide, which could move that first error by 0.1 eV (6%) either way. Those are all in Si, SiGe, SiC or SiO₂, and no other material's, passivant's or step's energy was checked."], "members": [{"member": "a dangling bond on Si, backed by three O, at H127, 4.3 Å into the amorphous SiO₂ from interface 2, strained Si₀.₇₅Ge₀.₂₅(110) under SiO₂", "note": "In HSE06 and r²SCAN the program warned that an end may lie above its minimum, which would make the barrier from it too low. In HSE06 the path dips at least 0.16 eV under its start on that side of the top, so the barrier from that dip is higher.", "HSE06": 1.02, "HISS": 1.01, "r²SCAN": 1.01, "r²SCAN+rVV10": 0.99, "RPBE": 1.21}, {"member": "a dangling bond on Si, backed by two O and one Si, at H123, 1.4 Å into the amorphous SiO₂ from interface 1, strained Si₀.₇₅Ge₀.₂₅(110) under SiO₂", "note": "In HSE06 and r²SCAN the top still has the start's bonds unstretched. They change between other images, where a top of their own wasn't climbed, and could be higher.", "HSE06": 1.03, "HISS": 1.15, "r²SCAN": 1.04, "r²SCAN+rVV10": 1.02, "RPBE": 0.85}], "agreement": {"margin": 0.05, "all methods": {"on_each_member's_sign": {"agree": 2, "disagree": 0}, "on_each_pair's_order": {"agree": 0, "disagree": 1}}, "HISS against HSE06": {"on_each_member's_sign": {"agree": 2, "disagree": 0}, "on_each_pair's_order": {"agree": 0, "disagree": 0, "too_close_to_tell": 1}, "mean_difference": 0.055, "mean_absolute_difference_as_percent_of_the_mean_size": 6.3, "mean_absolute_difference_in_changes_between_members_as_percent_of_their_mean_size": null}, "r²SCAN against HSE06": {"on_each_member's_sign": {"agree": 2, "disagree": 0}, "on_each_pair's_order": {"agree": 0, "disagree": 0, "too_close_to_tell": 1}, "mean_difference": 0.0, "mean_absolute_difference_as_percent_of_the_mean_size": 1.0, "mean_absolute_difference_in_changes_between_members_as_percent_of_their_mean_size": null}, "r²SCAN+rVV10 against HSE06": {"on_each_member's_sign": {"agree": 2, "disagree": 0}, "on_each_pair's_order": {"agree": 0, "disagree": 0, "too_close_to_tell": 1}, "mean_difference": -0.02, "mean_absolute_difference_as_percent_of_the_mean_size": 2.0, "mean_absolute_difference_in_changes_between_members_as_percent_of_their_mean_size": null}, "RPBE against HSE06": {"on_each_member's_sign": {"agree": 2, "disagree": 0}, "on_each_pair's_order": {"agree": 0, "disagree": 0, "too_close_to_tell": 1}, "mean_difference": 0.005, "mean_absolute_difference_as_percent_of_the_mean_size": 18.0, "mean_absolute_difference_in_changes_between_members_as_percent_of_their_mean_size": null}}}, {"quantity": "the reverse barrier, in eV", "methods_and_checks": ["Plane-wave PAW DFT, with waves that fade out about a cutoff of 510 eV and end at 561, the one k-point (¼, ¼, ¼) and 0.01 eV of Gaussian smearing. A learned potential proposed each route, and r²SCAN and HSE06 each relaxed its ends and its elastic band, unless a member's note says otherwise. The other hybrids are single points on HSE06's path, and the other functionals on r²SCAN's. Each member has its own lowest route, so the partner atoms can differ, as well as what the series changes. A route has a start and an end. Each is this route's own local minimum, with the reactants or the products side by side, and their lowest form can lie well under it. A site alone was relaxed once from the clean stack's structure, with no search for lower forms. Against 10 measured activation energies of H₂'s reaction with dangling bonds and of the H's loss, with zero-point terms, HSE06 was 0.35 eV off on average (16% of their size). That missed our marks, but beat predicting no change between like cases. The others' mean misses were: HISS 0.36 eV (17%), r²SCAN 0.39 eV (18%). At the Si and Ge of a channel, its barriers counted from H₂ in the gas were on average 0.33 eV too low (21%), and its energies to free an H atom 0.48 eV too high (18%). Some of the measured barriers count from H₂ dissolved in the oxide, which could move that first error by 0.1 eV (6%) either way. Those are all in Si, SiGe, SiC or SiO₂, and no other material's, passivant's or step's energy was checked."], "members": [{"member": "a dangling bond on Si, backed by three O, at H127, 4.3 Å into the amorphous SiO₂ from interface 2, strained Si₀.₇₅Ge₀.₂₅(110) under SiO₂", "note": "In HSE06 and r²SCAN the program warned that an end may lie above its minimum, which would make the barrier from it too low. In HSE06 the path dips at least 0.16 eV under its start on that side of the top, so the barrier from that dip is higher.", "HSE06": 0.49, "HISS": 0.57, "r²SCAN": 0.53, "r²SCAN+rVV10": 0.52, "RPBE": 0.46}, {"member": "a dangling bond on Si, backed by two O and one Si, at H123, 1.4 Å into the amorphous SiO₂ from interface 1, strained Si₀.₇₅Ge₀.₂₅(110) under SiO₂", "note": "In HSE06 and r²SCAN the top still has the start's bonds unstretched. They change between other images, where a top of their own wasn't climbed, and could be higher.", "HSE06": 1.03, "HISS": 1.16, "r²SCAN": 1.07, "r²SCAN+rVV10": 1.05, "RPBE": 0.93}], "agreement": {"margin": 0.05, "all methods": {"on_each_member's_sign": {"agree": 2, "disagree": 0}, "on_each_pair's_order": {"agree": 1, "disagree": 0}}, "HISS against HSE06": {"on_each_member's_sign": {"agree": 2, "disagree": 0}, "on_each_pair's_order": {"agree": 1, "disagree": 0}, "mean_difference": 0.105, "mean_absolute_difference_as_percent_of_the_mean_size": 13.8, "mean_absolute_difference_in_changes_between_members_as_percent_of_their_mean_size": 9.3}, "r²SCAN against HSE06": {"on_each_member's_sign": {"agree": 2, "disagree": 0}, "on_each_pair's_order": {"agree": 1, "disagree": 0}, "mean_difference": 0.04, "mean_absolute_difference_as_percent_of_the_mean_size": 5.3, "mean_absolute_difference_in_changes_between_members_as_percent_of_their_mean_size": 0.0}, "r²SCAN+rVV10 against HSE06": {"on_each_member's_sign": {"agree": 2, "disagree": 0}, "on_each_pair's_order": {"agree": 1, "disagree": 0}, "mean_difference": 0.025, "mean_absolute_difference_as_percent_of_the_mean_size": 3.3, "mean_absolute_difference_in_changes_between_members_as_percent_of_their_mean_size": 1.9}, "RPBE against HSE06": {"on_each_member's_sign": {"agree": 2, "disagree": 0}, "on_each_pair's_order": {"agree": 1, "disagree": 0}, "mean_difference": -0.065, "mean_absolute_difference_as_percent_of_the_mean_size": 8.6, "mean_absolute_difference_in_changes_between_members_as_percent_of_their_mean_size": 13.0}}}, {"quantity": "the reaction energy, in eV", "methods_and_checks": ["Plane-wave PAW DFT, with waves that fade out about a cutoff of 510 eV and end at 561, the one k-point (¼, ¼, ¼) and 0.01 eV of Gaussian smearing. A learned potential proposed each route, and r²SCAN and HSE06 each relaxed its ends and its elastic band, unless a member's note says otherwise. The other hybrids are single points on HSE06's path, and the other functionals on r²SCAN's. Each member has its own lowest route, so the partner atoms can differ, as well as what the series changes. A route has a start and an end. Each is this route's own local minimum, with the reactants or the products side by side, and their lowest form can lie well under it. A site alone was relaxed once from the clean stack's structure, with no search for lower forms. Against 10 measured activation energies of H₂'s reaction with dangling bonds and of the H's loss, with zero-point terms, HSE06 was 0.35 eV off on average (16% of their size). That missed our marks, but beat predicting no change between like cases. The others' mean misses were: HISS 0.36 eV (17%), r²SCAN 0.39 eV (18%). At the Si and Ge of a channel, its barriers counted from H₂ in the gas were on average 0.33 eV too low (21%), and its energies to free an H atom 0.48 eV too high (18%). Some of the measured barriers count from H₂ dissolved in the oxide, which could move that first error by 0.1 eV (6%) either way. Those are all in Si, SiGe, SiC or SiO₂, and no other material's, passivant's or step's energy was checked."], "members": [{"member": "a dangling bond on Si, backed by three O, at H127, 4.3 Å into the amorphous SiO₂ from interface 2, strained Si₀.₇₅Ge₀.₂₅(110) under SiO₂", "note": "In HSE06 and r²SCAN the program warned that an end may lie above its minimum, which would make the barrier from it too low. In HSE06 the path dips at least 0.16 eV under its start on that side of the top, so the barrier from that dip is higher.", "HSE06": 0.53, "HISS": 0.45, "r²SCAN": 0.47, "r²SCAN+rVV10": 0.47, "RPBE": 0.75}, {"member": "a dangling bond on Si, backed by two O and one Si, at H123, 1.4 Å into the amorphous SiO₂ from interface 1, strained Si₀.₇₅Ge₀.₂₅(110) under SiO₂", "note": "In HSE06 and r²SCAN the top still has the start's bonds unstretched. They change between other images, where a top of their own wasn't climbed, and could be higher.", "HSE06": 0.0, "HISS": 0.0, "r²SCAN": -0.03, "r²SCAN+rVV10": -0.03, "RPBE": -0.09}], "agreement": {"margin": 0.05, "all methods": {"on_each_member's_sign": {"agree": 1, "disagree": 0, "too_close_to_tell": 1}, "on_each_pair's_order": {"agree": 1, "disagree": 0}}, "HISS against HSE06": {"on_each_member's_sign": {"agree": 1, "disagree": 0, "too_close_to_tell": 1}, "on_each_pair's_order": {"agree": 1, "disagree": 0}, "mean_difference": -0.04, "mean_absolute_difference_as_percent_of_the_mean_size": 15.1, "mean_absolute_difference_in_changes_between_members_as_percent_of_their_mean_size": 15.1}, "r²SCAN against HSE06": {"on_each_member's_sign": {"agree": 1, "disagree": 0, "too_close_to_tell": 1}, "on_each_pair's_order": {"agree": 1, "disagree": 0}, "mean_difference": -0.045, "mean_absolute_difference_as_percent_of_the_mean_size": 17.0, "mean_absolute_difference_in_changes_between_members_as_percent_of_their_mean_size": 5.7}, "r²SCAN+rVV10 against HSE06": {"on_each_member's_sign": {"agree": 1, "disagree": 0, "too_close_to_tell": 1}, "on_each_pair's_order": {"agree": 1, "disagree": 0}, "mean_difference": -0.045, "mean_absolute_difference_as_percent_of_the_mean_size": 17.0, "mean_absolute_difference_in_changes_between_members_as_percent_of_their_mean_size": 5.7}, "RPBE against HSE06": {"on_each_member's_sign": {"agree": 1, "disagree": 0, "too_close_to_tell": 1}, "on_each_pair's_order": {"agree": 1, "disagree": 0}, "mean_difference": 0.065, "mean_absolute_difference_as_percent_of_the_mean_size": 58.5, "mean_absolute_difference_in_changes_between_members_as_percent_of_their_mean_size": 58.5}}}, {"quantity": "the top's height over the separated reactants, with the site neutral, any molecule in the gas and any carrier at the band edge of Si₀.₇₅Ge₀.₂₅, in eV", "methods_and_checks": ["Plane-wave PAW DFT, with waves that fade out about a cutoff of 510 eV and end at 561, the one k-point (¼, ¼, ¼) and 0.01 eV of Gaussian smearing. A learned potential proposed each route, and r²SCAN and HSE06 each relaxed its ends and its elastic band, unless a member's note says otherwise. The other hybrids are single points on HSE06's path, and the other functionals on r²SCAN's. Each member has its own lowest route, so the partner atoms can differ, as well as what the series changes. A route has a start and an end. Each is this route's own local minimum, with the reactants or the products side by side, and their lowest form can lie well under it. A site alone was relaxed once from the clean stack's structure, with no search for lower forms. Against 10 measured activation energies of H₂'s reaction with dangling bonds and of the H's loss, with zero-point terms, HSE06 was 0.35 eV off on average (16% of their size). That missed our marks, but beat predicting no change between like cases. The others' mean misses were: HISS 0.36 eV (17%), r²SCAN 0.39 eV (18%). At the Si and Ge of a channel, its barriers counted from H₂ in the gas were on average 0.33 eV too low (21%), and its energies to free an H atom 0.48 eV too high (18%). Some of the measured barriers count from H₂ dissolved in the oxide, which could move that first error by 0.1 eV (6%) either way. Those are all in Si, SiGe, SiC or SiO₂, and no other material's, passivant's or step's energy was checked."], "members": [{"member": "a dangling bond on Si, backed by three O, at H127, 4.3 Å into the amorphous SiO₂ from interface 2, strained Si₀.₇₅Ge₀.₂₅(110) under SiO₂", "note": "In HSE06 and r²SCAN the program warned that an end may lie above its minimum, which would make the barrier from it too low. In HSE06 the path dips at least 0.16 eV under its start on that side of the top, so the barrier from that dip is higher.", "HSE06": 1.08, "HISS": 1.0, "r²SCAN": 0.85, "r²SCAN+rVV10": 0.62, "RPBE": 1.69}, {"member": "a dangling bond on Si, backed by two O and one Si, at H123, 1.4 Å into the amorphous SiO₂ from interface 1, strained Si₀.₇₅Ge₀.₂₅(110) under SiO₂", "note": "In HSE06 and r²SCAN the top still has the start's bonds unstretched. They change between other images, where a top of their own wasn't climbed, and could be higher.", "HSE06": 0.97, "HISS": 1.0, "r²SCAN": 0.76, "r²SCAN+rVV10": 0.55, "RPBE": 1.33}], "agreement": {"margin": 0.05, "all methods": {"on_each_member's_sign": {"agree": 2, "disagree": 0}, "on_each_pair's_order": {"agree": 0, "disagree": 0, "too_close_to_tell": 1}}, "HISS against HSE06": {"on_each_member's_sign": {"agree": 2, "disagree": 0}, "on_each_pair's_order": {"agree": 0, "disagree": 0, "too_close_to_tell": 1}, "mean_difference": -0.025, "mean_absolute_difference_as_percent_of_the_mean_size": 5.4, "mean_absolute_difference_in_changes_between_members_as_percent_of_their_mean_size": 100.0}, "r²SCAN against HSE06": {"on_each_member's_sign": {"agree": 2, "disagree": 0}, "on_each_pair's_order": {"agree": 1, "disagree": 0}, "mean_difference": -0.22, "mean_absolute_difference_as_percent_of_the_mean_size": 21.5, "mean_absolute_difference_in_changes_between_members_as_percent_of_their_mean_size": 18.2}, "r²SCAN+rVV10 against HSE06": {"on_each_member's_sign": {"agree": 2, "disagree": 0}, "on_each_pair's_order": {"agree": 1, "disagree": 0}, "mean_difference": -0.44, "mean_absolute_difference_as_percent_of_the_mean_size": 42.9, "mean_absolute_difference_in_changes_between_members_as_percent_of_their_mean_size": 36.4}, "RPBE against HSE06": {"on_each_member's_sign": {"agree": 2, "disagree": 0}, "on_each_pair's_order": {"agree": 1, "disagree": 0}, "mean_difference": 0.485, "mean_absolute_difference_as_percent_of_the_mean_size": 47.3, "mean_absolute_difference_in_changes_between_members_as_percent_of_their_mean_size": 227.3}}}]}